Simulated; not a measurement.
{"formula": "GaZr2(PO4)3", "space_group": "R-3c", "property": "dielectric response", "method": {"name": "r²SCAN perturbation theory, at 0 K", "program": "dft", "known_error": "In our tests against measurements, in r²SCAN, electronic permittivities under 5, in transition metals' compounds, were typically 10% off (4 crystals)."}, "notes": ["The indices and the reflectance, at normal incidence, hold well below the gap and above the vibrations, and the polarisability is by Clausius and Mossotti's relation. A single permittivity is a mean over directions, and the single index and the reflectance follow from the mean electronic permittivity. The principal indices are listed lowest first, and the birefringence is their spread.", "Tensors have x along a and y in the plane of a and b, and a Born tensor is that of the atom at its site's listed position, with a row for each direction of the field. An element's sites are numbered in the structure's order.", "The listed frequencies are harmonic, at Γ and transverse, with each degenerate set given once, and a negative one is imaginary. Stability away from Γ wasn't calculated.", "The remaining notes are on the crystal's structure and ground state.", "The gap in r²SCAN is typically 20 to 30% too narrow, by our tests."], "structure": {"cell": {"a": 8.8, "c": 23.79}, "sites": [["Ga", "6b", 0, 0, 0], ["Zr", "12c", 0, 0, 0.1486], ["P", "18e", 0.2879, 0, 0.25], ["O", "36f", 0.0255, 0.1977, 0.906], ["O", "36f", 0.0357, 0.2077, 0.1981]], "relaxed_in": "r²SCAN", "starting_structure": "a calculated one from the Materials Project"}, "values": {"static_permittivity": null, "electronic_permittivity": 3.14, "ionic_permittivity": null, "refractive_index": 1.77, "principal_refractive_indices": [1.75, 1.75, 1.813], "birefringence": 0.063, "reflectance_below_the_gap": 0.077, "electronic_polarisability_Å3_per_formula_unit": 26.4, "static_permittivity_tensor": null, "electronic_permittivity_tensor": [[3.06, 0, 0], [0, 3.06, 0], [0, 0, 3.29]], "born_charges_e": [{"site": "Ga", "mean": 1.87, "tensor": [[1.35, 0.02, 0], [-0.02, 1.35, 0], [0, 0, 2.9]]}, {"site": "Zr", "mean": 5.66, "tensor": [[5.4, -0.18, 0], [0.18, 5.4, 0], [0, 0, 6.18]]}, {"site": "P", "mean": 4.44, "tensor": [[4.79, 0, 0], [0, 4.48, -0.4], [0, -0.37, 4.06]]}, {"site": "O1", "mean": -2.28, "tensor": [[-1.46, 0.91, 0.33], [0.96, -3.32, -0.72], [0.36, -0.77, -2.07]]}, {"site": "O2", "mean": -2.14, "tensor": [[-1.53, 0.69, 0.73], [0.63, -2.37, -1.2], [0.72, -1.23, -2.51]]}], "infrared_active_frequencies_cm-1": [-57, 32, 38, 97, 128, 144, 145, 191, 209, 226, 234, 279, 294, 297, 371, 401, 546, 552, 559, 623, 632, 1002, 1008, 1016, 1027, 1052, 1184], "permittivity_that_each_adds": null, "other_optical_frequencies_cm-1": [-43, 55, 60, 116, 122, 123, 134, 146, 150, 151, 177, 184, 230, 257, 266, 285, 289, 299, 311, 358, 398, 412, 414, 424, 424, 424, 549, 558, 567, 580, 583, 625, 653, 1008, 1013, 1022, 1024, 1032, 1054, 1054, 1078, 1193, 1213], "highest_polar_longitudinal_frequency_cm-1": 1228}, "ground_state": {"method": "r²SCAN", "program": "dft", "energy_above_hull_meV_per_atom": 44, "magnetic_order": "none"}, "notes_on_the_results": {"notes": ["The static permittivity is too unsure to count as a result. A vibration at Γ is imaginary, at 57i cm⁻¹, so in r²SCAN the crystal would distort, unless zero-point motion or heat holds it. The ions' response holds only at a minimum. Moving the atoms along the vibration at 57i cm⁻¹ would lower the space group to R3c. From the electrons and the real vibrations alone, the static permittivity would be 13.6 in the plane of a and b and 9.17 along c, with a mean of 12.1.", "The lowest optical vibration's kinetic energy is 72% Ga and 22% O, and the highest one's 66% O and 34% P.", "By site, the lowest vibration's kinetic energy is 72% Ga and 14% O1.", "The structure's symmetry forbids piezoelectricity."]}, "run_times": {"this_property": ["r²SCAN DFPT Γ-point phonons, permittivity and Born charges with their ground state (36 atoms, 25 k-points, further k-points of its own for the field's response): 1.7 min on 16 vCPUs (AMD EPYC)."]}}